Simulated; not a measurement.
{"formula": "CoPd6Cu", "space_group": "P4/mmm", "property": "Bader charges", "method": {"name": "r²SCAN, with Bader's analysis of the density", "program": "our DFT code", "known_error": "In our tests on over 100 crystals, our DFT code's and VASP's mean charges of an element differed by 0.01 e in the median, and by about 0.3 e at most, in perchlorates, where our DFT code's match a calculation with all the electrons."}, "notes": ["A Bader charge is not an oxidation state: in a salt it's usually smaller, and in an alloy it also counts how the atoms share the space.", "Our own script averages the atoms' charges, and gives any maximum of the density on a bond between two like atoms of a non-metal or metalloid to those atoms.", "Electrons between the atoms, as in an electride, count as an atom's unless the density has a maximum there.", "The remaining notes are on the crystal's structure and ground state.", "r²SCAN puts the magnetic metals Cr, Fe and Co too low in energy beside many of their compounds, so one that has been made can seem unstable, most of all where that element is among its competing phases.", "r²SCAN can give a metal moments that are too large, or that the real one lacks, and can choose the wrong order."], "caution": "The crystal's structure or ground state is in some doubt; see the notes after the results.", "values": {"mean_charges_e": {"Co": 0.62, "Pd": -0.15, "Cu": 0.3}, "mean_basin_volumes_Å3": {"Co": 10.9, "Pd": 15.2, "Cu": 11.3}}, "structure": {"cell": {"a": 3.831, "c": 7.741}, "sites": [["Co", "1a", 0, 0, 0], ["Pd", "1c", 0.5, 0.5, 0], ["Pd", "1d", 0.5, 0.5, 0.5], ["Pd", "4i", 0, 0.5, 0.2487], ["Cu", "1b", 0, 0, 0.5]], "relaxed_in": "r²SCAN", "starting_structure": "a calculated one from the Alexandria database"}, "ground_state": {"method": "r²SCAN", "program": "our DFT code", "energy_above_hull_meV_per_atom": 24, "magnetic_order": "ferromagnetic", "kind_of_order_is_decided_in_this_method": false}, "notes_on_the_results": {"notes": ["The remaining notes are on the crystal's structure and ground state.", "The magnetic order is undecided, since the lowest states are too close to rank with confidence."]}, "run_times": {"this_property": ["Our DFT code, r²SCAN single point with Bader charges (8 atoms, 784 k-points, spin-polarised): 99 s on 4 vCPUs (AMD EPYC)."]}}